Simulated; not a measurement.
{"series": "RuCl2(CO)3* → RuCl(CO)3* + Cl*, on the clean faces of conductors", "what_changes": "the face", "about": "These values are gathered from the members' own records, and the series may have further members that aren't given here. A pair of members is compared in the methods that have both. The methods disagree on it if two put it in opposite orders, each by more than any stated margin, and it's otherwise too close to tell if one is within that margin. Signs are counted likewise. A percentage is null where the mean size is within the margin. Agreement between methods doesn't show that they're right.", "quantities": [{"quantity": "the reaction's energy, in eV", "methods_and_checks": ["Plane-wave PAW DFT. rev-vdW-DF2 made the structures and vibrations, from starts that learned potentials proposed, and r²SCAN+rVV10, optB88-vdW and RPBE are single points on those structures. optB88-vdW is close kin to rev-vdW-DF2, so their agreement shows little, and RPBE has no dispersion, so it binds large fragments too weakly. A star marks what is adsorbed. Each fragment is alone in its cell on a clean face, where a film that grows is crowded and rough. Energies are electronic, with no zero-point energy unless they say so. Against 9 binding energies of H, O and small molecules on Ru, Rh and Ir, derived from measurements, the mean absolute error was 0.33 eV (29% of the mean size) in rev-vdW-DF2, 0.49 (43%) in r²SCAN+rVV10, 0.33 (29%) in optB88-vdW and 0.29 (25%) in RPBE. In rev-vdW-DF2, all of them were too strong. RPBE's error is mostly that of NH₃ and two alkanes, which it binds too weakly or not at all. In rev-vdW-DF2, 7 differences between them of over 0.2 eV (0.61 on average) were 25% off, and 100% had the right sign. So rev-vdW-DF2 missed our pass mark (0.2 eV and 25%, with differences under 50% off and 85% right in sign). Trends between faces are barely tested. No measured case had a halogen, a precursor or a large ligand, or was on Mo or a compound. In all 26 whole reactions that were checked against tabulated enthalpies (of metal halides, carbonyls and RuO₄), all four methods put the way from the gaseous precursor to the film too far uphill, by a mean 1.6 to 1.9 eV a molecule (47% to 57% of the mean size). Their spread doesn't show this error, and how it's shared among the steps is unknown."], "members": [{"member": "CsCl-type RuSi(110)", "rev-vdW-DF2": -0.16, "optB88-vdW": -0.14, "RPBE": -0.24}, {"member": "Ru(0001)", "note": "RuCl(CO)3* has a ligand that touches its Ru only by another atom than the usual C, which is 2.65 Å away.", "rev-vdW-DF2": -0.9, "r²SCAN+rVV10": -1.03, "optB88-vdW": -0.8, "RPBE": -0.64}, {"member": "RuAl(100)", "rev-vdW-DF2": -0.76, "r²SCAN+rVV10": -0.7, "optB88-vdW": -0.67, "RPBE": -0.54}, {"member": "RuAl(110)", "rev-vdW-DF2": -0.77, "r²SCAN+rVV10": -0.86, "optB88-vdW": -0.69, "RPBE": -0.5}]}, {"quantity": "the barrier, as the rise from the reactants to the highest of them, the top and the products, in eV", "methods_and_checks": ["Plane-wave PAW DFT. rev-vdW-DF2 made the structures and vibrations, from starts that learned potentials proposed, and r²SCAN+rVV10, optB88-vdW and RPBE are single points on those structures. optB88-vdW is close kin to rev-vdW-DF2, so their agreement shows little, and RPBE has no dispersion, so it binds large fragments too weakly. A star marks what is adsorbed. Each fragment is alone in its cell on a clean face, where a film that grows is crowded and rough. Energies are electronic, with no zero-point energy unless they say so. Against 15 barriers of small molecules on Ru, Rh, Ir and NiAl, derived from measurements (three are those of functionals that match molecular beams, one of them RPBE), the mean absolute error was 0.41 eV (46% of the mean size) in rev-vdW-DF2, 0.50 (55%) in r²SCAN+rVV10, 0.35 (39%) in optB88-vdW and 0.16 (18%) in RPBE. On average rev-vdW-DF2 put the 7 from the gas 0.56 eV (77%) too low, the 5 splittings on the surface 0.29 eV (31%) too low and the 3 recombinations 0.28 eV (22%) too high. In rev-vdW-DF2, 29 differences between them of over 0.2 eV (0.87 on average) were 58% off, and 86% had the right sign. So rev-vdW-DF2 missed our pass mark (0.2 eV and 25%, with differences under 50% off and 85% right in sign). RPBE met it. Trends between faces are barely tested. No measured case had a halogen, a precursor or a large ligand, or was on Mo or a silicide. In all 26 whole reactions that were checked against tabulated enthalpies (of metal halides, carbonyls and RuO₄), all four methods put the way from the gaseous precursor to the film too far uphill, by a mean 1.6 to 1.9 eV a molecule (47% to 57% of the mean size). Their spread doesn't show this error, and how it's shared among the steps is unknown."], "members": [{"member": "CsCl-type RuSi(110)", "rev-vdW-DF2": 0.28, "r²SCAN+rVV10": 0.27, "optB88-vdW": 0.28, "RPBE": 0.19}, {"member": "Ru(0001)", "note": "Further bonds part past its top. RuCl(CO)3* has a ligand that touches its Ru only by another atom than the usual C, which is 2.65 Å away. On PET-MAD the molecule broke as it landed in 61 of 112 tries, so it probably also has a faster way to split than this one.", "rev-vdW-DF2": 0.03, "r²SCAN+rVV10": 0.02, "optB88-vdW": 0.03, "RPBE": 0.01}, {"member": "RuAl(100)", "note": "On the lowest proposed path DFT found no saddle, and its start relaxed straight to the products. On PET-MAD the molecule broke as it landed in 28 of 112 tries, so it probably also has a faster way to split than this one.", "r²SCAN+rVV10": 0.25, "optB88-vdW": 0.19, "RPBE": 0.21}, {"member": "RuAl(110)", "note": "On PET-MAD the molecule broke as it landed in 49 of 112 tries, so it probably also has a faster way to split than this one.", "rev-vdW-DF2": 0.1, "r²SCAN+rVV10": 0.07, "optB88-vdW": 0.14, "RPBE": 0.13}]}]}